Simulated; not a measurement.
{"formula": "CeOs4P12", "space_group": "Im-3", "property": "the elastic constants, and the bulk, shear and Young's moduli", "method": {"name": "small strains, starting from the crystal as relaxed in revTPSS", "program": "VASP 6.6.1", "run_in": "revTPSS", "as_run": ["VASP strained the relaxed crystal, in revTPSS."], "in_general": "The cell is strained slightly along each independent direction, its atoms are relaxed, and the elastic constants are read from the stresses, in the ground state's own method and magnetic order. The moduli are Hill's means for a dense polycrystal at 0 K. They say how a perfect crystal gives at first, and nothing of when it yields or breaks. Our DFT code, VASP or ABINIT gives the forces and stresses, and our own scripts fit the constants to them. Outside our DFT code they also relax the atoms, and they correct VASP's stress for its cutoff."}, "notes": ["VASP strained the relaxed crystal, in revTPSS."], "structure": {"cell": {"a": 8.048}, "sites": [["Ce", "2a", 0, 0, 0], ["Os", "8c", 0.25, 0.25, 0.25], ["P", "24g", 0, 0.1436, 0.3557]], "relaxed_in": "revTPSS", "starting_structure": "a calculated one from the Materials Project"}, "values": {"bulk_modulus_in_GPa": 188, "shear_modulus_in_GPa": 123, "Young's_modulus_in_GPa": 303}, "notes_on_the_results": {"notes": ["Elastic constants in GPa (atoms relaxed under strains of about 1%): C₁₁ = 360, C₁₂ = 102, C₄₄ = 119.", "A polycrystal, by Hill's mean: bulk modulus 188 GPa, shear modulus 123 GPa, Young's modulus 303 GPa, Poisson's ratio 0.23."]}, "run_times": {"this_calculation": ["The learned potential PET-OMat, finite-difference Hessian to precondition DFT's relaxation, 2 runs (17 atoms): 9 to 11 s each on 4 vCPUs (Intel Xeon).", "VASP, revTPSS relaxation in a fixed cell for the elastic constants, 2 runs (17 atoms, 9×9×9 k-mesh, 3 steps): 20 min to 2.0 h each on 32 vCPUs (AMD EPYC).", "Together these used 75 vCPU-hours."]}}